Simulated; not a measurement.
{"formula": "SrPd6SiAs3", "space_group": "P-6m2", "property": "orbital make-up of the electronic states", "method": {"name": "r²SCAN, with Löwdin's projections of the states", "program": "our DFT code", "known_error": "In our tests on 61 crystals, our DFT code and VASP agreed within 0.05 eV on a centre and 1 point on a share nine times in ten, but another choice of orbitals often changes a share by 10 to 60% of itself, and typically moves a centre by 0.1 eV, or by 0.3 for an early metal's d and 0.7 for a metal's p."}, "notes": ["Our DFT code projects the states on free atoms' orbitals, made orthogonal by Löwdin's method, and our own script averages over energy, so counts and shares are approximate.", "A shell's centre is the mean energy of the middle 80% of its filled states, over all its element's atoms, and its marks are the means around their 10% and 90% points. Its count includes its share of the bonds, so a formally empty shell has one too.", "Energies are from the Fermi level, and states are counted down to −12 eV, or −17 for Si 3p, As 4s and As 4p. A shell may have gaps between its marks, so its centre is a mean and needn't be a level. Weight in a distant band can pull a mark far out, and the centre too.", "Densities of states are of both spins, and are converged to about 5%, except beside narrow peaks and in dips. Those at the Fermi level are averaged over about 0.1 eV, so beside a steep edge they take in its tail.", "The rest of the states lies in shells that aren't named, such as most elements' outer s, or in no orbital, as between the atoms. Most metals' empty p shells aren't projected on, so their neighbours' counts and shares take in part of that weight.", "The empty d shell of Sr is projected on for the shares, and not for the counts.", "The d shell of Sr is wide enough to take in part of the neighbours' states, so its weight at the Fermi level can be too high."], "values": {"filled_shells": {"Pd 4d": {"electrons_per_atom": 9.3, "centre_eV": -3.61, "lower_mark_eV": -5.6, "upper_mark_eV": -1.8}, "Si 3p": {"electrons_per_atom": 2.8, "centre_eV": -4.6, "lower_mark_eV": -6.5, "upper_mark_eV": -0.9}, "As 4s": {"electrons_per_atom": 1.7, "centre_eV": -11.55, "lower_mark_eV": -12.9, "upper_mark_eV": -4.8}, "As 4p": {"electrons_per_atom": 3.7, "centre_eV": -3.98, "lower_mark_eV": -6.3, "upper_mark_eV": -0.6}}, "states_at_the_fermi_level_per_eV_per_atom": 0.57, "mean_states_per_eV_per_atom_in_ranges_from_the_fermi_level": {"−1.5 to 0 eV": 0.45, "−0.3 to 0 eV": 0.51, "0 to 0.3 eV": 0.5, "0 to 1.5 eV": 0.45}, "shares_at_the_fermi_level_percent": {"Pd 4d": 40, "As 4p": 28, "Si 3p": 10, "As 4s": 6, "Sr 4d": 5, "the rest": 10}, "states_at_the_fermi_level_per_eV_per_atom_of_its_element": {"Sr 4d": 0.32, "Pd 4d": 0.42, "Si 3p": 0.64, "As 4s": 0.13, "As 4p": 0.59}}, "structure": {"cell": {"a": 7.35, "c": 3.948}, "sites": [["Sr", "1a", 0, 0, 0], ["Pd", "3j", 0.5319, 0.4681, 0], ["Pd", "3k", 0.2055, 0.7945, 0.5], ["Si", "1c", "1/3", "2/3", 0], ["As", "3k", 0.8117, 0.1883, 0.5]], "relaxed_in": "r²SCAN", "starting_structure": "a calculated one from the Open Quantum Materials Database"}, "ground_state": {"method": "r²SCAN", "program": "our DFT code", "energy_above_hull_meV_per_atom": 62, "magnetic_order": "none"}, "notes_on_the_results": {"notes": ["Within 1.5 eV of the Fermi level the density of states, per eV and atom and averaged over about 0.1 eV, is highest (0.58) at −0.05 eV. Within 1.5 eV of the Fermi level it is lowest (0.31) at the lower end of that range."]}, "run_times": {"this_property": ["Our DFT code, r²SCAN single point with density of states, 2 runs (11 atoms, 324 k-points, 2,057-point k-mesh for the density of states): 22 to 30 s each on 16 vCPUs (AMD EPYC).", "Of these, the runs added for the analysis of the shells (methods run: r²SCAN) used 5.9 vCPU-minutes.", "Of these, the runs added for the analysis of the Fermi level (methods run: r²SCAN) used 8.0 vCPU-minutes.", "A calculation may also rest on runs that weren't added for it."]}}